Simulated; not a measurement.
{"formula": "Sc6AgIn5", "space_group": "Cmmm", "property": "a calculation that gave no result", "of": {"calculation": "magnetocrystalline anisotropy", "settings": {"functional": "r2SCAN", "self-consistent": false}}, "method": {"name": "magnetocrystalline anisotropy, for the crystal as relaxed in r²SCAN", "program": "dft"}, "notes": ["The remaining notes are on the crystal's structure and ground state.", "r²SCAN can give a metal moments that are too large, or that the real one lacks, and can choose the wrong order."], "structure": {"cell": {"a": 4.559, "b": 13.703, "c": 8.407}, "sites": [["Sc", "4k", 0, 0, 0.246], ["Sc", "8n", 0, 0.3339, 0.2474], ["Ag", "2b", 0.5, 0, 0], ["In", "2c", 0.5, 0, 0.5], ["In", "4i", 0, 0.1634, 0], ["In", "4j", 0, 0.1669, 0.5]], "relaxed_in": "r²SCAN", "starting_structure": "a calculated one from the Alexandria database"}, "ground_state": {"method": "r²SCAN", "program": "dft", "energy_above_hull_meV_per_atom": 15, "magnetic_order": "antiferromagnetic"}, "notes_on_the_results": {"notes": ["The anisotropy is not settled, since the spins' response to spin–orbit coupling could not be solved."]}, "run_times": {"this_calculation": ["r²SCAN single point with force-theorem magnetic anisotropy, stopped by an error (12 atoms, 144 k-points, spin-polarised): 1.8 min on 16 vCPUs (AMD EPYC)."]}}